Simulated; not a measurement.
{"formula": "BaMgSnSb2", "space_group": "Cmc2_1", "property": "Mössbauer parameters", "of": {"nucleus": "119Sn"}, "method": {"name": "r²SCAN+rVV10", "program": "dft", "known_error": "In our tests its isomer shifts missed 27 measured ones by 0.12 mm/s on average, and its splittings were typically a quarter off, and too large for tin(II)."}, "notes": ["The parameters are for atoms at rest. Velocities are for the γ ray of 23.87 keV. The splitting has the sign of eQVzz, for the excited level's tabulated quadrupole moment Q of −132 mb (Stone, IAEA, INDC(NDS)-0833, 2021).", "The isomer shift is against CaSnO₃ or SnO₂, from the density at the nucleus by a straight line that is fitted to the measured shifts of 27 sites. How well it ranks similar crystals hasn't been tested.", "Spin–orbit coupling is left out, which can move the gradients at and beside Sn and Sb. In our tests it moved some heavy elements' by next to nothing, and Bi's in Bi₂Se₃ by over half."], "structure": {"cell": {"a": 4.845, "b": 18.042, "c": 7.518}, "sites": [["Ba", "4a", 0, 0.186, 0], ["Mg", "4a", 0, 0.4005, 0.1082], ["Sn", "4a", 0, 0.0266, 0.3012], ["Sb", "4a", 0, 0.1722, 0.5026], ["Sb", "4a", 0, 0.4515, 0.4742]], "relaxed_in": "r²SCAN+rVV10", "starting_structure": "a calculated one from the Open Quantum Materials Database"}, "values": {"sites": {"Sn": {"isomer_shift_mm_per_s": 3.07, "quadrupole_splitting_mm_per_s": 0.7, "Vzz_1e21_V_per_m2": -8.43, "asymmetry": 0.15, "Vzz_axis": "at 67° to its shortest bond (to Sb)"}}}, "ground_state": {"method": "r²SCAN+rVV10", "program": "dft", "energy_above_hull_meV_per_atom": 78, "magnetic_order": "none"}, "notes_on_the_results": {"notes": ["By Löwdin's projections, Sn's valence shell holds 1.75 s and 2.27 p electrons, of which the p orbital along the axis of Vzz holds 0.79 electrons, and the two across it 0.74 each on average. These counts move charge from anions to cations, so they compare only between sites with like neighbours, and to about 0.03 electron. In our tests an imbalance of under 0.2 electron followed the gradient poorly. In a few test crystals an s electron was worth about +3.6 mm/s of shift, and a p electron −0.4."]}, "run_times": {"this_property": ["r²SCAN+rVV10 single point with electric field gradients, 2 runs (10 atoms): 29 s (648 k-points) and 44 s (1,296 k-points) on 16 vCPUs (AMD EPYC).", "r²SCAN+rVV10 single point (10 atoms, 320 k-points): 25 s on 16 vCPUs (AMD EPYC).", "Together these used 26 vCPU-minutes."]}}